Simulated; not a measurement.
{"series": "A film of a polar (Pca2₁) fluorite-type crystal (001), 8 cation planes thick, at the polar bulk's lattice, between RhAl(110) electrodes", "what_changes": "the film", "about": "These values are gathered from the members' own records, and the series may have further members that aren't given here. A pair of members is compared in the methods that have both. The methods disagree on it if two put it in opposite orders, each by more than any stated margin, and it's otherwise too close to tell if one is within that margin. Signs are counted likewise. A percentage is null where the mean size is within the margin. Agreement between methods doesn't show that they're right.", "quantities": [{"quantity": "the electron barrier at the top electrode, with the polarisation pointing towards it, with HSE06's band edges, in eV", "methods_and_checks": ["Each is a shorted, periodic stack at 0 K, relaxed in r²SCAN+rVV10 in VASP from one domain, with interfaces that the learned potential PET-MAD proposed. The other methods are single points on that structure. The electrodes are strained onto the film, by amounts and in cells that can differ between members. An alloy is one ordered arrangement. A stack with an electrode of pure Fe, Co or Ni has collinear spin, and any other has no spin, even if it's magnetic. A barrier is the distance from the Fermi level to the film's band edge, extrapolated to its outermost cations along the straight line of the electrostatic potential at its middle's atoms, whose slope is the field. In a polar (001) fluorite that line is fitted with a tail from each face, which falls to 31% a plane, so its field is the one that the middle would have without the faces' distortions. The values with HSE06's edges are r²SCAN+rVV10's, moved by HSE06's shift of the edge in the film's bulk, so for one bulk their changes are r²SCAN+rVV10's own. These ideal interfaces miss our marks against measured ones, which are rough, oxidised and full of defects. Our 52 barriers with HSE06's edges are a mean of 0.6 eV (28%) off, counting three that we couldn't calculate as wholly wrong, and their changes between electrodes 0.47 eV (94%), with 71% of signs right. In GaN the Fermi level always came out too near the valence band, by up to 1.2 eV. In our own tests, HSE06 in the whole stack differed from its edges alone by a mean of 0.15 eV, and by up to 0.7 (25%). An electrode twice as thick moved two stacks' barriers by up to 0.07 eV (3%), and Quantum ESPRESSO matched VASP's PBEsol barriers to a mean of 0.01 eV (under 1%). Faces of nearly the same energy can have very different barriers, and the search can miss a lower one. Between HfO₂, Hf₀.₅Zr₀.₅O₂ and ZrO₂ on one electrode, beyond the usual shift between those films, 30% of the barriers differed by over 0.25 eV (14% of their mean), and the worst by 2.5 eV, which can reverse the change on switching. So such a difference may come from the face that was found, and not from the film or electrode."], "members": [{"member": "HfO₂", "note": "Its cell has 79 Å², with an electrode strained by up to 3%. It has doubts on the k-mesh.", "HSE06's edges on r²SCAN+rVV10's line-up": 3.03}, {"member": "Hf₀.₅Zr₀.₅O₂", "note": "Its cell has 79 Å², with an electrode strained by up to 4%. It has doubts on the k-mesh.", "HSE06's edges on r²SCAN+rVV10's line-up": 2.64}, {"member": "ZrO₂", "note": "Its cell has 80 Å², with an electrode strained by up to 4%. The film is reconstructed at the face that the polarisation points towards, which can move a barrier by several tenths of an eV.", "HSE06's edges on r²SCAN+rVV10's line-up": 2.47}]}, {"quantity": "the electron barrier at the top electrode, with the polarisation pointing towards it, in eV", "methods_and_checks": ["Each is a shorted, periodic stack at 0 K, relaxed in r²SCAN+rVV10 in VASP from one domain, with interfaces that the learned potential PET-MAD proposed. The other methods are single points on that structure. The electrodes are strained onto the film, by amounts and in cells that can differ between members. An alloy is one ordered arrangement. A stack with an electrode of pure Fe, Co or Ni has collinear spin, and any other has no spin, even if it's magnetic. A barrier is the distance from the Fermi level to the film's band edge, extrapolated to its outermost cations along the straight line of the electrostatic potential at its middle's atoms, whose slope is the field. In a polar (001) fluorite that line is fitted with a tail from each face, which falls to 31% a plane, so its field is the one that the middle would have without the faces' distortions. These ideal interfaces miss our marks against measured ones, which are rough, oxidised and full of defects. Our 52 barriers with HSE06's edges are a mean of 0.6 eV (28%) off, counting three that we couldn't calculate as wholly wrong, and their changes between electrodes 0.47 eV (94%), with 71% of signs right. In GaN the Fermi level always came out too near the valence band, by up to 1.2 eV. In our own tests, HSE06 in the whole stack differed from its edges alone by a mean of 0.15 eV, and by up to 0.7 (25%). An electrode twice as thick moved two stacks' barriers by up to 0.07 eV (3%), and Quantum ESPRESSO matched VASP's PBEsol barriers to a mean of 0.01 eV (under 1%). Faces of nearly the same energy can have very different barriers, and the search can miss a lower one. Between HfO₂, Hf₀.₅Zr₀.₅O₂ and ZrO₂ on one electrode, beyond the usual shift between those films, 30% of the barriers differed by over 0.25 eV (14% of their mean), and the worst by 2.5 eV, which can reverse the change on switching. So such a difference may come from the face that was found, and not from the film or electrode."], "members": [{"member": "HfO₂", "note": "Its cell has 79 Å², with an electrode strained by up to 3%. It has doubts on the k-mesh.", "r²SCAN+rVV10": 2.6, "PBEsol": 2.29, "LDA": 2.19, "RPBE": 2.43, "TASK": 3.12}, {"member": "Hf₀.₅Zr₀.₅O₂", "note": "Its cell has 79 Å², with an electrode strained by up to 4%. It has doubts on the k-mesh.", "r²SCAN+rVV10": 2.22, "PBEsol": 1.93, "LDA": 1.86, "RPBE": 2.0, "TASK": 2.59}, {"member": "ZrO₂", "note": "Its cell has 80 Å², with an electrode strained by up to 4%. The film is reconstructed at the face that the polarisation points towards, which can move a barrier by several tenths of an eV.", "r²SCAN+rVV10": 2.06, "PBEsol": 1.78, "LDA": 1.73, "RPBE": 1.84, "TASK": 2.4}], "agreement": {"margin": 0.05, "all methods": {"on_each_member's_sign": {"agree": 3, "disagree": 0}, "on_each_pair's_order": {"agree": 3, "disagree": 0}}, "PBEsol against r²SCAN+rVV10": {"on_each_member's_sign": {"agree": 3, "disagree": 0}, "on_each_pair's_order": {"agree": 3, "disagree": 0}, "mean_difference": -0.293, "mean_absolute_difference_as_percent_of_the_mean_size": 12.8, "mean_absolute_difference_in_changes_between_members_as_percent_of_their_mean_size": 5.6}, "LDA against r²SCAN+rVV10": {"on_each_member's_sign": {"agree": 3, "disagree": 0}, "on_each_pair's_order": {"agree": 3, "disagree": 0}, "mean_difference": -0.367, "mean_absolute_difference_as_percent_of_the_mean_size": 16.0, "mean_absolute_difference_in_changes_between_members_as_percent_of_their_mean_size": 14.8}, "RPBE against r²SCAN+rVV10": {"on_each_member's_sign": {"agree": 3, "disagree": 0}, "on_each_pair's_order": {"agree": 3, "disagree": 0}, "mean_difference": -0.203, "mean_absolute_difference_as_percent_of_the_mean_size": 8.9, "mean_absolute_difference_in_changes_between_members_as_percent_of_their_mean_size": 9.3}, "TASK against r²SCAN+rVV10": {"on_each_member's_sign": {"agree": 3, "disagree": 0}, "on_each_pair's_order": {"agree": 3, "disagree": 0}, "mean_difference": 0.41, "mean_absolute_difference_as_percent_of_the_mean_size": 17.9, "mean_absolute_difference_in_changes_between_members_as_percent_of_their_mean_size": 33.3}}}, {"quantity": "the electron barrier at the top electrode, with the polarisation pointing away from it, with HSE06's band edges, in eV", "methods_and_checks": ["Each is a shorted, periodic stack at 0 K, relaxed in r²SCAN+rVV10 in VASP from one domain, with interfaces that the learned potential PET-MAD proposed. The other methods are single points on that structure. The electrodes are strained onto the film, by amounts and in cells that can differ between members. An alloy is one ordered arrangement. A stack with an electrode of pure Fe, Co or Ni has collinear spin, and any other has no spin, even if it's magnetic. A barrier is the distance from the Fermi level to the film's band edge, extrapolated to its outermost cations along the straight line of the electrostatic potential at its middle's atoms, whose slope is the field. In a polar (001) fluorite that line is fitted with a tail from each face, which falls to 31% a plane, so its field is the one that the middle would have without the faces' distortions. The values with HSE06's edges are r²SCAN+rVV10's, moved by HSE06's shift of the edge in the film's bulk, so for one bulk their changes are r²SCAN+rVV10's own. These ideal interfaces miss our marks against measured ones, which are rough, oxidised and full of defects. Our 52 barriers with HSE06's edges are a mean of 0.6 eV (28%) off, counting three that we couldn't calculate as wholly wrong, and their changes between electrodes 0.47 eV (94%), with 71% of signs right. In GaN the Fermi level always came out too near the valence band, by up to 1.2 eV. In our own tests, HSE06 in the whole stack differed from its edges alone by a mean of 0.15 eV, and by up to 0.7 (25%). An electrode twice as thick moved two stacks' barriers by up to 0.07 eV (3%), and Quantum ESPRESSO matched VASP's PBEsol barriers to a mean of 0.01 eV (under 1%). Faces of nearly the same energy can have very different barriers, and the search can miss a lower one. Between HfO₂, Hf₀.₅Zr₀.₅O₂ and ZrO₂ on one electrode, beyond the usual shift between those films, 30% of the barriers differed by over 0.25 eV (14% of their mean), and the worst by 2.5 eV, which can reverse the change on switching. So such a difference may come from the face that was found, and not from the film or electrode."], "members": [{"member": "HfO₂", "note": "Its cell has 79 Å², with an electrode strained by up to 3%. It has doubts on the k-mesh.", "HSE06's edges on r²SCAN+rVV10's line-up": 2.38}, {"member": "Hf₀.₅Zr₀.₅O₂", "note": "Its cell has 79 Å², with an electrode strained by up to 4%. It has doubts on the k-mesh.", "HSE06's edges on r²SCAN+rVV10's line-up": 1.94}, {"member": "ZrO₂", "note": "Its cell has 80 Å², with an electrode strained by up to 4%. The film is reconstructed at the face that the polarisation points towards, which can move a barrier by several tenths of an eV.", "HSE06's edges on r²SCAN+rVV10's line-up": 1.94}]}, {"quantity": "the electron barrier at the top electrode, with the polarisation pointing away from it, in eV", "methods_and_checks": ["Each is a shorted, periodic stack at 0 K, relaxed in r²SCAN+rVV10 in VASP from one domain, with interfaces that the learned potential PET-MAD proposed. The other methods are single points on that structure. The electrodes are strained onto the film, by amounts and in cells that can differ between members. An alloy is one ordered arrangement. A stack with an electrode of pure Fe, Co or Ni has collinear spin, and any other has no spin, even if it's magnetic. A barrier is the distance from the Fermi level to the film's band edge, extrapolated to its outermost cations along the straight line of the electrostatic potential at its middle's atoms, whose slope is the field. In a polar (001) fluorite that line is fitted with a tail from each face, which falls to 31% a plane, so its field is the one that the middle would have without the faces' distortions. These ideal interfaces miss our marks against measured ones, which are rough, oxidised and full of defects. Our 52 barriers with HSE06's edges are a mean of 0.6 eV (28%) off, counting three that we couldn't calculate as wholly wrong, and their changes between electrodes 0.47 eV (94%), with 71% of signs right. In GaN the Fermi level always came out too near the valence band, by up to 1.2 eV. In our own tests, HSE06 in the whole stack differed from its edges alone by a mean of 0.15 eV, and by up to 0.7 (25%). An electrode twice as thick moved two stacks' barriers by up to 0.07 eV (3%), and Quantum ESPRESSO matched VASP's PBEsol barriers to a mean of 0.01 eV (under 1%). Faces of nearly the same energy can have very different barriers, and the search can miss a lower one. Between HfO₂, Hf₀.₅Zr₀.₅O₂ and ZrO₂ on one electrode, beyond the usual shift between those films, 30% of the barriers differed by over 0.25 eV (14% of their mean), and the worst by 2.5 eV, which can reverse the change on switching. So such a difference may come from the face that was found, and not from the film or electrode."], "members": [{"member": "HfO₂", "note": "Its cell has 79 Å², with an electrode strained by up to 3%. It has doubts on the k-mesh.", "r²SCAN+rVV10": 1.95, "PBEsol": 1.67, "LDA": 1.58, "RPBE": 1.8, "TASK": 2.42}, {"member": "Hf₀.₅Zr₀.₅O₂", "note": "Its cell has 79 Å², with an electrode strained by up to 4%. It has doubts on the k-mesh.", "r²SCAN+rVV10": 1.52, "PBEsol": 1.27, "LDA": 1.2, "RPBE": 1.34, "TASK": 1.87}, {"member": "ZrO₂", "note": "Its cell has 80 Å², with an electrode strained by up to 4%. The film is reconstructed at the face that the polarisation points towards, which can move a barrier by several tenths of an eV.", "r²SCAN+rVV10": 1.53, "PBEsol": 1.3, "LDA": 1.24, "RPBE": 1.34, "TASK": 1.83}], "agreement": {"margin": 0.05, "all methods": {"on_each_member's_sign": {"agree": 3, "disagree": 0}, "on_each_pair's_order": {"agree": 2, "disagree": 0, "too_close_to_tell": 1}}, "PBEsol against r²SCAN+rVV10": {"on_each_member's_sign": {"agree": 3, "disagree": 0}, "on_each_pair's_order": {"agree": 2, "disagree": 0, "too_close_to_tell": 1}, "mean_difference": -0.253, "mean_absolute_difference_as_percent_of_the_mean_size": 15.2, "mean_absolute_difference_in_changes_between_members_as_percent_of_their_mean_size": 11.6}, "LDA against r²SCAN+rVV10": {"on_each_member's_sign": {"agree": 3, "disagree": 0}, "on_each_pair's_order": {"agree": 2, "disagree": 0, "too_close_to_tell": 1}, "mean_difference": -0.327, "mean_absolute_difference_as_percent_of_the_mean_size": 19.6, "mean_absolute_difference_in_changes_between_members_as_percent_of_their_mean_size": 18.6}, "RPBE against r²SCAN+rVV10": {"on_each_member's_sign": {"agree": 3, "disagree": 0}, "on_each_pair's_order": {"agree": 2, "disagree": 0, "too_close_to_tell": 1}, "mean_difference": -0.173, "mean_absolute_difference_as_percent_of_the_mean_size": 10.4, "mean_absolute_difference_in_changes_between_members_as_percent_of_their_mean_size": 9.3}, "TASK against r²SCAN+rVV10": {"on_each_member's_sign": {"agree": 3, "disagree": 0}, "on_each_pair's_order": {"agree": 2, "disagree": 0, "too_close_to_tell": 1}, "mean_difference": 0.373, "mean_absolute_difference_as_percent_of_the_mean_size": 22.4, "mean_absolute_difference_in_changes_between_members_as_percent_of_their_mean_size": 39.5}}}, {"quantity": "the upward polarisation in the film's middle, as a share of the bulk's at the same strain, after relaxing from the upward state", "methods_and_checks": ["Each is a shorted, periodic stack at 0 K, relaxed in r²SCAN+rVV10 in VASP from one domain, with interfaces that the learned potential PET-MAD proposed. The other methods are single points on that structure. The electrodes are strained onto the film, by amounts and in cells that can differ between members. An alloy is one ordered arrangement. A stack with an electrode of pure Fe, Co or Ni has collinear spin, and any other has no spin, even if it's magnetic. The barriers' changes on switching also miss our mark. Eight are a mean of 0.7 eV (130%) from measured ones, which is worse than guessing no change. SrRuO₃'s screening length on BaTiO₃ is 2.1 and 3.4 times two measured ones. An electrode twice as thick moved two stacks' changes by 0.05 eV (14 and 10%). Faces of nearly the same energy can have very different barriers, and the search can miss a lower one. Between HfO₂, Hf₀.₅Zr₀.₅O₂ and ZrO₂ on one electrode, beyond the usual shift between those films, 30% of the barriers differed by over 0.25 eV (14% of their mean), and the worst by 2.5 eV, which can reverse the change on switching. So such a difference may come from the face that was found, and not from the film or electrode."], "members": [{"member": "HfO₂", "note": "Its cell has 79 Å², with an electrode strained by up to 3%. It has doubts on the k-mesh.", "r²SCAN+rVV10": 1.1}, {"member": "Hf₀.₅Zr₀.₅O₂", "note": "Its cell has 79 Å², with an electrode strained by up to 4%. It has doubts on the k-mesh.", "r²SCAN+rVV10": 1.11}, {"member": "ZrO₂", "note": "Its cell has 80 Å², with an electrode strained by up to 4%. The film is reconstructed at the face that the polarisation points towards, which can move a barrier by several tenths of an eV.", "r²SCAN+rVV10": 1.11}]}, {"quantity": "the top electrode's electron barrier with the polarisation pointing away from it, less that with it pointing towards it, in eV", "methods_and_checks": ["Each is a shorted, periodic stack at 0 K, relaxed in r²SCAN+rVV10 in VASP from one domain, with interfaces that the learned potential PET-MAD proposed. The other methods are single points on that structure. The electrodes are strained onto the film, by amounts and in cells that can differ between members. An alloy is one ordered arrangement. A stack with an electrode of pure Fe, Co or Ni has collinear spin, and any other has no spin, even if it's magnetic. A barrier is the distance from the Fermi level to the film's band edge, extrapolated to its outermost cations along the straight line of the electrostatic potential at its middle's atoms, whose slope is the field. In a polar (001) fluorite that line is fitted with a tail from each face, which falls to 31% a plane, so its field is the one that the middle would have without the faces' distortions. A cubic electrode on a perovskite starts from one registry in both polarities, and otherwise each polarity has its own lowest interfaces. A change in their bonding can outweigh the imperfect screening, and reverse the sign. The barriers' changes on switching also miss our mark. Eight are a mean of 0.7 eV (130%) from measured ones, which is worse than guessing no change. SrRuO₃'s screening length on BaTiO₃ is 2.1 and 3.4 times two measured ones. An electrode twice as thick moved two stacks' changes by 0.05 eV (14 and 10%). Faces of nearly the same energy can have very different barriers, and the search can miss a lower one. Between HfO₂, Hf₀.₅Zr₀.₅O₂ and ZrO₂ on one electrode, beyond the usual shift between those films, 30% of the barriers differed by over 0.25 eV (14% of their mean), and the worst by 2.5 eV, which can reverse the change on switching. So such a difference may come from the face that was found, and not from the film or electrode."], "members": [{"member": "HfO₂", "note": "Its cell has 79 Å², with an electrode strained by up to 3%. It has doubts on the k-mesh.", "r²SCAN+rVV10": -0.65, "PBEsol": -0.61, "LDA": -0.6, "RPBE": -0.63, "TASK": -0.7}, {"member": "Hf₀.₅Zr₀.₅O₂", "note": "Its cell has 79 Å², with an electrode strained by up to 4%. It has doubts on the k-mesh.", "r²SCAN+rVV10": -0.7, "PBEsol": -0.66, "LDA": -0.66, "RPBE": -0.67, "TASK": -0.72}, {"member": "ZrO₂", "note": "Its cell has 80 Å², with an electrode strained by up to 4%. The film is reconstructed at the face that the polarisation points towards, which can move a barrier by several tenths of an eV.", "r²SCAN+rVV10": -0.53, "PBEsol": -0.48, "LDA": -0.49, "RPBE": -0.5, "TASK": -0.58}], "agreement": {"margin": 0.05, "all methods": {"on_each_member's_sign": {"agree": 3, "disagree": 0}, "on_each_pair's_order": {"agree": 2, "disagree": 0, "too_close_to_tell": 1}}, "PBEsol against r²SCAN+rVV10": {"on_each_member's_sign": {"agree": 3, "disagree": 0}, "on_each_pair's_order": {"agree": 2, "disagree": 0, "too_close_to_tell": 1}, "mean_difference": 0.0433, "mean_absolute_difference_as_percent_of_the_mean_size": 6.9, "mean_absolute_difference_in_changes_between_members_as_percent_of_their_mean_size": 5.9}, "LDA against r²SCAN+rVV10": {"on_each_member's_sign": {"agree": 3, "disagree": 0}, "on_each_pair's_order": {"agree": 2, "disagree": 0, "too_close_to_tell": 1}, "mean_difference": 0.0433, "mean_absolute_difference_as_percent_of_the_mean_size": 6.9, "mean_absolute_difference_in_changes_between_members_as_percent_of_their_mean_size": 5.9}, "RPBE against r²SCAN+rVV10": {"on_each_member's_sign": {"agree": 3, "disagree": 0}, "on_each_pair's_order": {"agree": 2, "disagree": 0, "too_close_to_tell": 1}, "mean_difference": 0.0267, "mean_absolute_difference_as_percent_of_the_mean_size": 4.3, "mean_absolute_difference_in_changes_between_members_as_percent_of_their_mean_size": 5.9}, "TASK against r²SCAN+rVV10": {"on_each_member's_sign": {"agree": 3, "disagree": 0}, "on_each_pair's_order": {"agree": 2, "disagree": 0, "too_close_to_tell": 1}, "mean_difference": -0.04, "mean_absolute_difference_as_percent_of_the_mean_size": 6.4, "mean_absolute_difference_in_changes_between_members_as_percent_of_their_mean_size": 17.6}}}, {"quantity": "the top electrode's effective screening length, in Å", "methods_and_checks": ["Each is a shorted, periodic stack at 0 K, relaxed in r²SCAN+rVV10 in VASP from one domain, with interfaces that the learned potential PET-MAD proposed. The other methods are single points on that structure. The electrodes are strained onto the film, by amounts and in cells that can differ between members. An alloy is one ordered arrangement. A stack with an electrode of pure Fe, Co or Ni has collinear spin, and any other has no spin, even if it's magnetic. A barrier is the distance from the Fermi level to the film's band edge, extrapolated to its outermost cations along the straight line of the electrostatic potential at its middle's atoms, whose slope is the field. In a polar (001) fluorite that line is fitted with a tail from each face, which falls to 31% a plane, so its field is the one that the middle would have without the faces' distortions. The effective screening length is ε₀ times the barrier's change on switching, over the displacement field's. A cubic electrode on a perovskite starts from one registry in both polarities, and otherwise each polarity has its own lowest interfaces. A change in their bonding can outweigh the imperfect screening, and reverse the sign. The barriers' changes on switching also miss our mark. Eight are a mean of 0.7 eV (130%) from measured ones, which is worse than guessing no change. SrRuO₃'s screening length on BaTiO₃ is 2.1 and 3.4 times two measured ones. An electrode twice as thick moved two stacks' changes by 0.05 eV (14 and 10%). Faces of nearly the same energy can have very different barriers, and the search can miss a lower one. Between HfO₂, Hf₀.₅Zr₀.₅O₂ and ZrO₂ on one electrode, beyond the usual shift between those films, 30% of the barriers differed by over 0.25 eV (14% of their mean), and the worst by 2.5 eV, which can reverse the change on switching. So such a difference may come from the face that was found, and not from the film or electrode."], "members": [{"member": "HfO₂", "note": "Its cell has 79 Å², with an electrode strained by up to 3%. It has doubts on the k-mesh.", "r²SCAN+rVV10": -0.047}, {"member": "Hf₀.₅Zr₀.₅O₂", "note": "Its cell has 79 Å², with an electrode strained by up to 4%. It has doubts on the k-mesh.", "r²SCAN+rVV10": -0.05}, {"member": "ZrO₂", "note": "Its cell has 80 Å², with an electrode strained by up to 4%. The film is reconstructed at the face that the polarisation points towards, which can move a barrier by several tenths of an eV.", "r²SCAN+rVV10": -0.038}]}, {"quantity": "the field along the polarisation, in MV/cm", "methods_and_checks": ["Each is a shorted, periodic stack at 0 K, relaxed in r²SCAN+rVV10 in VASP from one domain, with interfaces that the learned potential PET-MAD proposed. The other methods are single points on that structure. The electrodes are strained onto the film, by amounts and in cells that can differ between members. An alloy is one ordered arrangement. A stack with an electrode of pure Fe, Co or Ni has collinear spin, and any other has no spin, even if it's magnetic. A barrier is the distance from the Fermi level to the film's band edge, extrapolated to its outermost cations along the straight line of the electrostatic potential at its middle's atoms, whose slope is the field. In a polar (001) fluorite that line is fitted with a tail from each face, which falls to 31% a plane, so its field is the one that the middle would have without the faces' distortions. A cubic electrode on a perovskite starts from one registry in both polarities, and otherwise each polarity has its own lowest interfaces. A change in their bonding can outweigh the imperfect screening, and reverse the sign. The barriers' changes on switching also miss our mark. Eight are a mean of 0.7 eV (130%) from measured ones, which is worse than guessing no change. SrRuO₃'s screening length on BaTiO₃ is 2.1 and 3.4 times two measured ones. An electrode twice as thick moved two stacks' changes by 0.05 eV (14 and 10%). Faces of nearly the same energy can have very different barriers, and the search can miss a lower one. Between HfO₂, Hf₀.₅Zr₀.₅O₂ and ZrO₂ on one electrode, beyond the usual shift between those films, 30% of the barriers differed by over 0.25 eV (14% of their mean), and the worst by 2.5 eV, which can reverse the change on switching. So such a difference may come from the face that was found, and not from the film or electrode."], "members": [{"member": "HfO₂", "note": "Its cell has 79 Å², with an electrode strained by up to 3%. It has doubts on the k-mesh.", "r²SCAN+rVV10": 3.72, "PBEsol": 3.52, "LDA": 3.46, "RPBE": 3.58, "TASK": 4.01}, {"member": "Hf₀.₅Zr₀.₅O₂", "note": "Its cell has 79 Å², with an electrode strained by up to 4%. It has doubts on the k-mesh.", "r²SCAN+rVV10": 3.99, "PBEsol": 3.75, "LDA": 3.75, "RPBE": 3.8, "TASK": 4.09}, {"member": "ZrO₂", "note": "Its cell has 80 Å², with an electrode strained by up to 4%. The film is reconstructed at the face that the polarisation points towards, which can move a barrier by several tenths of an eV.", "r²SCAN+rVV10": 2.99, "PBEsol": 2.75, "LDA": 2.75, "RPBE": 2.85, "TASK": 3.28}], "agreement": {"margin": 0.3, "all methods": {"on_each_member's_sign": {"agree": 3, "disagree": 0}, "on_each_pair's_order": {"agree": 2, "disagree": 0, "too_close_to_tell": 1}}, "PBEsol against r²SCAN+rVV10": {"on_each_member's_sign": {"agree": 3, "disagree": 0}, "on_each_pair's_order": {"agree": 2, "disagree": 0, "too_close_to_tell": 1}, "mean_difference": -0.227, "mean_absolute_difference_as_percent_of_the_mean_size": 6.4, "mean_absolute_difference_in_changes_between_members_as_percent_of_their_mean_size": 4.0}, "LDA against r²SCAN+rVV10": {"on_each_member's_sign": {"agree": 3, "disagree": 0}, "on_each_pair's_order": {"agree": 2, "disagree": 0, "too_close_to_tell": 1}, "mean_difference": -0.247, "mean_absolute_difference_as_percent_of_the_mean_size": 6.9, "mean_absolute_difference_in_changes_between_members_as_percent_of_their_mean_size": 2.0}, "RPBE against r²SCAN+rVV10": {"on_each_member's_sign": {"agree": 3, "disagree": 0}, "on_each_pair's_order": {"agree": 2, "disagree": 0, "too_close_to_tell": 1}, "mean_difference": -0.157, "mean_absolute_difference_as_percent_of_the_mean_size": 4.4, "mean_absolute_difference_in_changes_between_members_as_percent_of_their_mean_size": 5.0}, "TASK against r²SCAN+rVV10": {"on_each_member's_sign": {"agree": 3, "disagree": 0}, "on_each_pair's_order": {"agree": 2, "disagree": 0, "too_close_to_tell": 1}, "mean_difference": 0.227, "mean_absolute_difference_as_percent_of_the_mean_size": 6.4, "mean_absolute_difference_in_changes_between_members_as_percent_of_their_mean_size": 19.0}}}]}